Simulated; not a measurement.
{"formula": "Sr3PdZn3", "space_group": "C2/m", "property": "electric field gradients and quadrupole couplings", "method": {"name": "r²SCAN", "program": "our DFT code", "known_error": "In our tests on 74 crystals, 83 quadrupole couplings of various elements lay typically 10% from the measured ones, and within 25% four times in five, though small ones can be far off."}, "notes": ["The gradients are for atoms at rest. Vzz is the tensor's principal value of largest size. A coupling is the size of eQVzz/h, for the isotope's tabulated quadrupole moment Q (Stone, IAEA, INDC(NDS)-0833, 2021). A site's number counts its element's sites in the structure's order.", "The gradient at Pd is what is left of large parts that cancel. In our repeats of gradients over 0.3 × 10²¹ V/m² that passed our other checks, our DFT code's and VASP's sizes differed by over a quarter at 3 of 36 sites of Pd and 12 of 55 of Pt."], "caution": "Some of these results are doubtful; see the notes after them.", "values": {"sites": {"Sr1": {"Vzz_1e21_V_per_m2": 3.42, "asymmetry": 0.41, "isotope": "87Sr", "quadrupole_coupling_size_MHz": 25.2, "highest_NQR_line_MHz": 4.15}, "Sr2": {"Vzz_1e21_V_per_m2": 2.04, "asymmetry": 0.56, "isotope": "87Sr", "quadrupole_coupling_size_MHz": 15.1, "highest_NQR_line_MHz": 2.44}, "Sr3": {"Vzz_1e21_V_per_m2": 3.34, "asymmetry": 0.3, "isotope": "87Sr", "quadrupole_coupling_size_MHz": 24.6, "highest_NQR_line_MHz": 4.08}, "Pd": {"Vzz_1e21_V_per_m2": -4.12, "asymmetry": 0.61, "isotope": "105Pd", "quadrupole_coupling_size_MHz": 65.7, "highest_NQR_line_MHz": 18.5}, "Zn1": {"Vzz_1e21_V_per_m2": 3.2, "asymmetry": 0.88, "Vzz_axis": "at 65° to its shortest bond (to Pd)", "isotope": "67Zn", "quadrupole_coupling_size_MHz": 9.43, "highest_NQR_line_MHz": 2.54}, "Zn2": {"Vzz_1e21_V_per_m2": -5.62, "asymmetry": 0.44, "Vzz_axis": "at 33° to its shortest bond (to Zn)", "isotope": "67Zn", "quadrupole_coupling_size_MHz": 16.6, "highest_NQR_line_MHz": 4.8}, "Zn3": {"Vzz_1e21_V_per_m2": -5.74, "asymmetry": 0.67, "Vzz_axis": "at 23° to its shortest bond (to Pd)", "isotope": "67Zn", "quadrupole_coupling_size_MHz": 16.9, "highest_NQR_line_MHz": 4.73}}}, "structure": {"cell": {"a": 11.487, "b": 4.486, "c": 15.725, "beta": 108.16}, "sites": [["Sr", "4i", 0.0252, 0, 0.3897], ["Sr", "4i", 0.1088, 0, 0.9211], ["Sr", "4i", 0.2503, 0, 0.2396], ["Pd", "4i", 0.2685, 0, 0.6116], ["Zn", "4i", 0.3246, 0, 0.462], ["Zn", "4i", 0.4083, 0, 0.9214], ["Zn", "4i", 0.4473, 0, 0.7641]], "relaxed_in": "r²SCAN", "starting_structure": "a calculated one from the Alexandria database"}, "ground_state": {"method": "r²SCAN", "program": "our DFT code", "energy_above_hull_meV_per_atom": 13, "magnetic_order": "none"}, "notes_on_the_results": {"notes": ["At Sr1, Sr2, Sr3 and Pd, a coarser mesh of k-points may change the gradient by up to a quarter, or by 0.04 × 10²¹ V/m² where it is small.", "Where the asymmetry is near 1, Vzz's sign and axis say little."]}, "run_times": {"this_property": ["Our DFT code, r²SCAN single point with electric field gradients, 2 runs (14 atoms): 21 s (288 k-points) and 34 s (540 k-points) on 16 vCPUs (AMD EPYC)."]}}